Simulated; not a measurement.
{"material": "amorphous C₈₃H₁₇ at 1.898 g/cm³", "family": "covalent amorphous films", "design": {"base": "C", "second": "H", "second_percent": 17, "third": null, "third_percent": 0, "fourth": null, "fourth_percent": 0, "packing": 61}, "nominal_atomic_percent": {"C": 83.0, "H": 17.0}, "method": "One cell of this glass, which learned potentials quenched from the melt and DFT then relaxed. One cell's values scatter about the glass's. Springs hindered gas molecules from forming while it was hot, and where there is Si they also hinder any O from bonding to C or H. The density is an input. So fast a quench leaves far more dangling bonds than a real film has, and the composition may really crystallise or unmix. VASP then calculated the cells in r²SCAN+rVV10 at one k-point, without spin. A cell counts as relaxed if no force is over 0.15 eV/Å. A learned potential proposes how the ions follow a strain or a field, and directions in which it slides are pinned. That can leave one cell's modulus a fifth too high. The moduli are Voigt's averages, an upper bound. Neighbours are counted within 0.4 Å of the sum of their covalent radii but not across four-membered rings, and their means are over the atoms other than hydrogen. The mean bond length averages each kind of bond's median, and leaves out bonds to hydrogen. The formation energy is from the elements' crystals and molecules, whose runs had their own cutoff and k-meshes, with no correction. The electrons' responses are plain r²SCAN's. The spectrum is of independent electrons on a finer mesh, with the empty bands raised by HSE06's shift. The index is at 633 nm, from ε∞ in a finite field, with that spectrum's dispersion. A defect's absorption can pull a cell's index below √ε∞.", "check_against_measurements": {"summary": "Against measurements on deposited films, at their measured densities, this method's mean error, and its root-mean-square error in a change, were: Young's modulus 15% high and 31% (9 cases, and 4 with no value); index 31% high and 76% (10 cases, and 7 with no value); dielectric constant κ 4% low and 23% (13 cases, and 1 with no value). Over amorphous materials of all sorts, they were 1% high and 2% for 50 bond lengths, and 1% high and 13% for 53 coordination numbers. The index did no better than predicting no change. No formation energy or thermal conductivity was compared.", "properties": {"Young's modulus": {"bar": "missed, with an error in a change of 31%, against a bar of 22% and 143% for predicting no change", "least_change_taken_as_resolved": "37%"}, "dielectric constant κ": {"bar": "missed, with an error in a change of 23%, against a bar of 15% and 40% for predicting no change", "least_change_taken_as_resolved": "27%"}, "mean bond length": {"bar": "missed, with an error in a change of 2.7% among films, against a bar of 2% and 22% for predicting no change", "least_change_taken_as_resolved": "4%"}, "mean coordination number": {"bar": "missed, with an error in a change of 13% (15% among films), against a bar of 10% and 69% for predicting no change", "least_change_taken_as_resolved": "17%"}}, "failed": {"refractive index": "an error in a change of 76%, against a bar of 3.5% and 18% for predicting no change"}}, "atoms_in_the_cell": {"C": 96, "H": 20}, "density_g_per_cm3": 1.898, "youngs_modulus_gpa": 186.395, "mean_coordination": 3.125, "mean_bond_length_angstrom": 1.461, "formation_energy_ev_per_atom": 0.419, "pressure_gpa": -5.713, "bulk_modulus_gpa": 106.399, "shear_modulus_gpa": 77.149, "hse06_gap_between_levels_at_gamma_ev": 0.242, "failures": ["It gave no response to a field. Its gap in r²SCAN is under 0.25 eV, which is too narrow for a finite field."], "structure_from_the_learned_potential": {"cubic_cell_side_angstrom": 10.087, "positions_angstrom": {"C": [[8.183, 6.803, 2.922], [3.463, 4.105, 10.078], [8.345, 9.202, 3.151], [0.937, 4.863, 7.828], [1.542, 2.383, 6.366], [4.118, 5.836, 6.079], [1.063, 8.74, 4.946], [7.925, 7.917, 3.631], [5.677, 4.221, 4.856], [9.662, 1.413, 1.17], [8.17, 5.948, 9.951], [9.019, 2.705, 1.876], [3.889, 0.964, 10.079], [2.518, 3.44, 6.558], [2.973, 1.316, 1.104], [8.426, 7.714, 6.715], [8.489, 9.311, 1.734], [7.105, 6.908, 9.895], [1.959, 1.395, 3.873], [0.194, 2.68, 6.806], [4.895, 7.02, 5.807], [1.729, 5.233, 3.126], [8.115, 10.005, 9.695], [4.462, 3.293, 9.503], [6.326, 9.081, 8.399], [7.162, 7.715, 8.764], [7.037, 0.938, 5.95], [5.171, 7.842, 6.838], [6.319, 1.632, 9.125], [2.245, 4.715, 7.241], [4.639, 2.293, 5.62], [5.823, 2.837, 4.975], [4.545, 0.894, 5.976], [4.362, 7.875, 7.96], [8.669, 4.494, 7.834], [2.115, 8.984, 3.876], [2.381, 7.543, 9.097], [6.942, 2.32, 0.227], [8.441, 5.192, 1.015], [3.87, 9.654, 9.516], [5.732, 0.259, 6.269], [2.734, 8.776, 9.795], [1.401, 6.602, 9.646], [7.002, 7.702, 4.78], [6.088, 6.913, 0.821], [8.734, 0.267, 0.905], [2.612, 3.942, 1.11], [5.577, 8.011, 1.354], [0.655, 10.031, 5.556], [1.716, 6.449, 0.959], [3.796, 3.369, 5.918], [7.455, 8.615, 6.016], [2.596, 2.637, 1.775], [8.125, 0.172, 4.017], [10.022, 3.943, 7.424], [1.578, 6.631, 3.818], [9.46, 0.435, 5.935], [1.827, 1.087, 5.436], [2.427, 0.132, 1.738], [0.483, 5.832, 8.768], [1.993, 7.702, 1.684], [6.883, 1.914, 4.801], [8.969, 5.89, 8.667], [6.158, 8.978, 6.819], [4.783, 1.924, 9.504], [8.261, 5.795, 2.223], [7.882, 3.244, 9.94], [2.097, 0.214, 3.135], [5.042, 9.683, 3.14], [8.875, 3.778, 0.794], [7.69, 1.516, 3.747], [7.159, 2.443, 7.972], [4.703, 8.775, 4.222], [6.946, 0.206, 9.082], [1.965, 5.201, 1.696], [4.472, 4.583, 5.52], [2.062, 2.668, 3.138], [2.04, 7.717, 3.055], [8.052, 9.972, 5.498], [4.809, 8.957, 8.761], [7.73, 2.189, 2.449], [5.467, 7.721, 4.635], [3.186, 7.092, 8.019], [0.295, 1.624, 9.926], [1.708, 3.949, 3.725], [7.789, 1.816, 6.888], [3.372, 9.218, 4.709], [0.98, 7.286, 4.978], [8.233, 7.188, 7.938], [3.197, 0.186, 5.795], [5.363, 9.063, 1.992], [6.708, 2.002, 1.577], [2.277, 8.961, 1.032], [9.205, 1.72, 6.549], [3.142, 5.872, 7.146], [7.863, 3.48, 8.572]], "H": [[1.011, 2.439, 9.913], [8.112, 8.426, 1.243], [8.103, 4.752, 6.93], [9.204, 7.368, 6.066], [0.273, 1.049, 1.917], [5.812, 5.951, 1.249], [7.189, 6.683, 5.113], [0.56, 6.711, 5.785], [1.366, 3.916, 4.743], [5.815, 1.467, 1.849], [9.66, 1.791, 9.133], [2.919, 9.768, 6.73], [9.839, 3.846, 0.28], [3.487, 5.116, 9.695], [8.516, 9.051, 9.38], [0.827, 0.71, 9.665], [4.847, 0.651, 3.269], [6.417, 4.892, 4.452], [5.163, 3.881, 8.917], [9.697, 3.026, 2.661]]}}, "structure_relaxed_by_dft": {"cubic_cell_side_angstrom": 10.087, "positions_angstrom": {"C": [[8.168, 6.799, 2.921], [3.478, 4.112, 0.006], [8.35, 9.195, 3.133], [0.938, 4.859, 7.83], [1.532, 2.369, 6.388], [4.112, 5.838, 6.07], [1.003, 8.729, 4.95], [7.921, 7.934, 3.626], [5.618, 4.206, 4.793], [9.698, 1.432, 1.171], [8.188, 5.962, 9.94], [9.03, 2.705, 1.857], [3.908, 0.961, 10.077], [2.502, 3.426, 6.569], [2.982, 1.31, 1.136], [8.417, 7.71, 6.702], [8.58, 9.281, 1.719], [7.106, 6.911, 9.885], [1.988, 1.382, 3.91], [0.17, 2.68, 6.814], [4.89, 7.028, 5.804], [1.697, 5.225, 3.149], [8.139, 10.008, 9.705], [4.439, 3.311, 9.488], [6.341, 9.07, 8.404], [7.163, 7.731, 8.764], [7.012, 0.946, 5.942], [5.183, 7.83, 6.851], [6.316, 1.637, 9.103], [2.233, 4.712, 7.235], [4.614, 2.278, 5.634], [5.778, 2.818, 4.942], [4.521, 0.875, 6.009], [4.365, 7.859, 7.974], [8.651, 4.528, 7.803], [2.071, 8.966, 3.886], [2.358, 7.567, 9.094], [6.934, 2.336, 0.209], [8.454, 5.195, 0.993], [3.895, 9.649, 9.525], [5.716, 0.255, 6.297], [2.749, 8.774, 9.803], [1.418, 6.598, 9.664], [7.0, 7.718, 4.781], [6.114, 6.91, 0.826], [8.799, 0.259, 0.901], [2.616, 3.944, 1.152], [5.625, 8.015, 1.353], [0.618, 10.035, 5.557], [1.747, 6.438, 0.958], [3.784, 3.357, 5.936], [7.444, 8.621, 6.009], [2.611, 2.637, 1.816], [8.111, 0.182, 3.998], [10.004, 3.939, 7.421], [1.535, 6.618, 3.815], [9.432, 0.438, 5.912], [1.823, 1.065, 5.475], [2.459, 0.135, 1.766], [0.478, 5.822, 8.762], [2.06, 7.692, 1.684], [6.854, 1.91, 4.787], [8.959, 5.899, 8.642], [6.161, 8.979, 6.832], [4.781, 1.919, 9.495], [8.27, 5.809, 2.204], [7.863, 3.258, 9.92], [2.101, 0.203, 3.157], [5.076, 9.683, 3.144], [8.875, 3.78, 0.77], [7.674, 1.516, 3.736], [7.124, 2.477, 7.941], [4.663, 8.787, 4.217], [6.969, 0.211, 9.081], [1.966, 5.179, 1.716], [4.447, 4.576, 5.503], [2.069, 2.663, 3.181], [2.004, 7.695, 3.065], [8.031, 9.979, 5.481], [4.832, 8.943, 8.776], [7.726, 2.194, 2.433], [5.448, 7.75, 4.637], [3.17, 7.099, 8.003], [0.34, 1.637, 9.921], [1.687, 3.944, 3.758], [7.78, 1.823, 6.872], [3.332, 9.162, 4.749], [0.93, 7.302, 4.994], [8.245, 7.204, 7.938], [3.163, 0.158, 5.844], [5.402, 9.048, 2.026], [6.701, 2.019, 1.571], [2.335, 8.941, 1.058], [9.175, 1.728, 6.545], [3.139, 5.878, 7.142], [7.829, 3.51, 8.54]], "H": [[1.046, 2.466, 9.904], [8.232, 8.387, 1.212], [8.105, 4.794, 6.886], [9.152, 7.306, 6.032], [0.316, 1.07, 1.915], [5.912, 5.967, 1.338], [7.176, 6.686, 5.101], [0.546, 6.723, 5.821], [1.306, 3.905, 4.765], [5.794, 1.507, 1.85], [9.7, 1.788, 9.126], [2.894, 9.735, 6.781], [9.837, 3.841, 0.242], [3.52, 5.137, 9.738], [8.538, 9.051, 9.39], [0.892, 0.727, 9.667], [5.026, 0.668, 3.303], [6.344, 4.873, 4.345], [5.084, 3.885, 8.82], [9.691, 3.058, 2.651]]}}, "run_times": ["melt and quenches on learned NEPs in LAMMPS, and an anneal on PET-MAD-S 1.6, 6 runs (110 to 117 atoms): 6,077 to 9,390 s each on 4 vCPUs (AMD EPYC).", "r²SCAN+rVV10 relaxation in VASP, 5 runs (116 to 117 atoms): 259 to 521 s each on 16 vCPUs (AMD EPYC).", "r²SCAN response to a field in VASP, with no result, 3 runs: 37 to 4,838 s each on 16 vCPUs (AMD EPYC, Intel Xeon).", "r²SCAN+rVV10 elastic constants in VASP, 5 runs (116 to 117 atoms): 586 to 855 s each on 16 vCPUs (AMD EPYC).", "HSE06 levels in VASP, 4 runs (116 to 117 atoms): 53 to 772 s each on 16 vCPUs (AMD EPYC, Intel Xeon).", "r²SCAN optical spectrum in VASP, 4 runs (116 to 117 atoms): 353 to 602 s each on 16 vCPUs (AMD EPYC).", "r²SCAN response to a field in VASP (117 atoms): 3,220 s on 16 vCPUs (AMD EPYC).", "a step, with no result: 9,047 s on 16 vCPUs (AMD EPYC).", "r²SCAN+rVV10 force constants in VASP (117 atoms): 616 s on 16 vCPUs (AMD EPYC)."]}